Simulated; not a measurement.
{"material": "amorphous As₁₆In₈Te₇₆", "family": "selector and phase-change alloys", "design": {"base": "Te", "second": "In", "second_percent": 8, "third": "As", "third_percent": 16, "fourth": null, "fourth_percent": 0}, "nominal_atomic_percent": {"As": 16.0, "In": 8.0, "Te": 76.0}, "method": "One cell of this glass, which learned potentials quenched from the melt and DFT then relaxed. One cell's values scatter about the glass's. The melts were cooled under a load, which was chosen to bring six trial glasses near their measured densities. So fast a quench leaves more disorder than a real glass has, and the composition may really crystallise or unmix. VASP then calculated the cells in r²SCAN+rVV10 at one k-point, without spin. A learned potential proposes how the ions follow a strain or a field, and directions in which it slides are pinned. That can leave one cell's modulus a fifth too high. The moduli are Voigt's averages, an upper bound. Neighbours are counted within 0.4 Å of the sum of their covalent radii but not across four-membered rings, and their means are over the atoms. The mean bond length averages each kind of bond's median. The formation energy is from the elements' crystals and molecules, with no correction. The electrons' responses are plain r²SCAN's. The spectrum is of independent electrons on a finer mesh, with the empty bands raised by HSE06's shift. Tauc's line is fitted where α is 100,000 to 400,000 per cm. The index is at 1550 nm, from that spectrum alone. The index leaves out the defects' absorption, below the Tauc gap or under 0.25 eV in r²SCAN. A nearly gapless cell's index can be a fifth from the others'.", "check_against_measurements": {"summary": "Against measurements on chalcogenide films and glasses, this method's mean error, and its root-mean-square error in a change, were: density 3% low and 4% (32 cases, and 1 with no value); Young's modulus 14% low and 20% (32 cases); index 7% high and 11% (18 cases); dielectric constant κ 4% high and 24% (8 cases, and 2 with no value); Tauc gap 22% low and 29% (27 cases). Over amorphous materials of all sorts, they were 1% high and 2% for 50 bond lengths, and 1% high and 13% for 53 coordination numbers. Between like materials the Tauc gap did no better than predicting no change. There were too few cases to judge dielectric constant κ. No formation energy or thermal conductivity was compared.", "properties": {"density": {"bar": "met", "least_change_taken_as_resolved": "10%"}, "Young's modulus": {"bar": "missed, with an error in a change of 20%, against a bar of 13% and 44% for predicting no change", "least_change_taken_as_resolved": "22%"}, "refractive index": {"bar": "missed, with an error in a change of 11%, against a bar of 3.5% and 22% for predicting no change", "least_change_taken_as_resolved": "13%"}, "mean bond length": {"bar": "missed, with an error in a change of 2.7% among films, against a bar of 2% and 22% for predicting no change", "least_change_taken_as_resolved": "4%"}, "mean coordination number": {"bar": "missed, with an error in a change of 13% (15% among films), against a bar of 10% and 69% for predicting no change", "least_change_taken_as_resolved": "17%"}}, "failed": {"Tauc gap, between like materials": "an error in a change of 29%, against a bar of 9% and 24% for predicting no change"}}, "atoms_in_the_cell": {"As": 16, "In": 8, "Te": 76}, "density_g_per_cm3": 5.56, "youngs_modulus_gpa": 18.923, "mean_coordination": 2.58, "mean_bond_length_angstrom": 2.783, "formation_energy_ev_per_atom": 0.041, "bulk_modulus_gpa": 15.792, "shear_modulus_gpa": 7.276, "failures": [], "structure_from_the_learned_potential": {"cubic_cell_side_angstrom": 15.005, "positions_angstrom": {"As": [[1.195, 12.12, 9.483], [10.451, 5.82, 1.536], [6.861, 2.742, 14.673], [3.266, 6.005, 11.209], [13.883, 11.368, 9.921], [10.479, 11.723, 0.192], [9.828, 13.632, 3.649], [2.066, 7.162, 6.057], [9.124, 8.983, 3.568], [4.74, 11.345, 10.605], [7.068, 14.946, 5.856], [12.876, 12.765, 8.153], [12.463, 3.657, 3.957], [8.868, 9.696, 5.92], [4.586, 4.667, 4.929], [8.759, 3.329, 9.885]], "In": [[2.753, 2.881, 14.209], [0.265, 11.011, 5.484], [13.097, 7.593, 4.381], [5.635, 9.635, 1.718], [10.276, 8.316, 11.61], [13.252, 9.856, 0.947], [0.543, 2.384, 5.324], [2.39, 13.446, 13.999]], "Te": [[12.554, 10.055, 5.724], [11.395, 14.793, 5.439], [10.934, 3.399, 6.162], [3.968, 10.764, 14.666], [4.487, 5.014, 1.986], [3.564, 12.768, 6.918], [1.186, 11.275, 2.843], [9.151, 13.734, 6.96], [14.056, 3.536, 11.755], [6.074, 9.249, 11.453], [14.727, 12.643, 13.439], [14.343, 6.059, 6.357], [14.534, 9.951, 13.402], [12.896, 14.519, 10.086], [4.605, 13.202, 3.232], [4.414, 6.234, 13.574], [10.93, 8.425, 0.032], [7.121, 1.284, 10.068], [7.912, 11.582, 14.627], [13.708, 12.521, 2.074], [3.665, 8.006, 2.866], [3.625, 14.808, 11.766], [13.546, 1.242, 3.663], [14.746, 7.865, 2.222], [10.421, 6.667, 4.064], [0.821, 4.934, 4.159], [6.97, 5.284, 9.704], [11.293, 12.332, 12.738], [1.01, 7.134, 11.957], [13.614, 4.893, 0.747], [3.638, 0.514, 7.506], [1.925, 9.552, 7.317], [8.095, 6.549, 11.981], [11.199, 10.613, 3.265], [2.725, 8.256, 14.817], [7.413, 8.226, 0.067], [14.151, 5.947, 10.274], [7.944, 0.498, 3.47], [2.336, 10.822, 11.491], [14.935, 13.528, 6.657], [10.96, 14.148, 1.279], [12.506, 3.326, 8.474], [7.772, 5.764, 1.297], [0.801, 14.535, 10.476], [14.097, 9.103, 8.482], [2.402, 5.623, 8.17], [4.9, 13.897, 0.546], [12.271, 2.484, 0.27], [4.673, 3.934, 7.693], [9.502, 3.638, 12.412], [13.98, 0.949, 13.624], [7.313, 2.499, 6.851], [5.927, 13.233, 11.985], [7.107, 4.008, 4.52], [9.103, 10.965, 11.623], [12.352, 7.076, 13.007], [7.445, 11.677, 2.455], [6.521, 10.694, 5.352], [1.983, 13.978, 3.692], [4.908, 7.306, 5.4], [1.722, 2.984, 11.489], [14.945, 2.111, 8.021], [4.541, 7.788, 9.6], [9.488, 14.842, 10.058], [7.997, 7.515, 7.162], [5.818, 11.594, 8.01], [3.251, 1.528, 4.931], [1.587, 4.758, 1.077], [5.254, 3.308, 12.659], [7.556, 0.205, 14.295], [4.875, 2.225, 1.442], [1.124, 0.749, 0.358], [11.129, 9.151, 9.032], [10.219, 3.228, 2.639], [10.592, 6.716, 7.742], [10.056, 0.837, 12.739]]}}, "structure_relaxed_by_dft": {"cubic_cell_side_angstrom": 15.224, "positions_angstrom": {"As": [[1.143, 12.108, 9.804], [10.863, 6.24, 1.541], [6.997, 3.24, 14.306], [3.139, 6.146, 11.473], [14.078, 11.216, 10.111], [10.566, 12.089, 0.386], [10.183, 13.992, 3.56], [2.189, 7.126, 6.179], [9.434, 9.254, 3.597], [4.779, 11.618, 10.8], [7.15, 15.162, 5.5], [13.151, 12.757, 8.376], [12.573, 3.841, 4.25], [9.022, 9.776, 6.011], [4.681, 4.568, 4.642], [8.625, 3.456, 9.676]], "In": [[2.878, 2.983, 14.374], [0.275, 11.07, 5.595], [13.407, 7.736, 4.581], [5.798, 9.728, 1.727], [10.189, 8.48, 11.651], [13.505, 9.915, 1.002], [0.559, 2.454, 5.544], [2.501, 13.815, 14.578]], "Te": [[12.748, 10.188, 5.9], [11.473, 15.074, 5.575], [11.011, 3.518, 6.394], [3.941, 10.955, 15.109], [4.756, 5.098, 1.883], [3.486, 12.804, 7.151], [1.286, 11.352, 2.956], [9.083, 13.792, 6.642], [14.264, 3.477, 11.797], [5.949, 9.442, 11.649], [14.91, 12.83, 14.145], [14.56, 6.052, 6.496], [14.876, 10.141, 13.628], [13.068, 14.635, 10.204], [4.579, 13.268, 3.491], [4.402, 6.461, 13.752], [11.027, 8.826, 0.124], [7.19, 1.302, 10.109], [7.994, 12.361, 0.12], [14.114, 12.7, 1.98], [3.799, 8.002, 2.848], [3.766, 15.023, 12.32], [13.637, 1.404, 3.94], [15.048, 8.064, 2.399], [10.707, 6.915, 4.096], [0.839, 4.993, 4.283], [6.712, 5.362, 9.451], [11.236, 12.296, 13.058], [0.859, 7.201, 12.291], [14.276, 4.942, 15.13], [3.724, 0.332, 7.58], [1.914, 9.592, 7.434], [7.976, 6.699, 11.845], [11.504, 10.886, 3.409], [2.778, 8.359, 15.132], [7.478, 8.326, 15.166], [14.328, 6.002, 10.52], [8.218, 0.516, 3.187], [2.417, 10.915, 11.788], [15.203, 13.575, 6.866], [11.492, 14.512, 1.246], [12.784, 3.265, 8.749], [8.211, 6.045, 1.294], [0.355, 14.177, 11.385], [14.244, 9.013, 8.626], [2.54, 5.571, 8.283], [4.932, 14.085, 0.867], [12.657, 2.791, 0.374], [4.811, 3.915, 7.616], [9.272, 4.145, 12.192], [14.15, 0.875, 13.859], [7.437, 2.404, 6.658], [5.986, 13.374, 12.344], [7.233, 3.986, 4.386], [9.013, 11.045, 11.931], [12.206, 7.4, 13.263], [7.461, 11.755, 2.878], [6.51, 10.444, 5.546], [1.921, 14.113, 3.792], [4.923, 7.152, 5.422], [1.733, 2.918, 11.688], [15.213, 2.013, 8.225], [4.449, 7.879, 9.835], [9.549, 15.116, 10.224], [8.315, 7.464, 7.137], [5.786, 11.546, 8.096], [3.19, 1.427, 5.065], [1.689, 4.799, 1.08], [5.197, 3.478, 12.432], [8.042, 0.776, 14.252], [5.167, 2.366, 1.057], [1.087, 0.92, 0.388], [11.298, 9.072, 9.108], [10.556, 3.532, 2.584], [10.844, 6.491, 7.826], [10.281, 1.18, 12.651]]}}, "run_times": ["melt and quench on a learned NEP in LAMMPS, and an anneal on PET-MAD-S 1.6, 6 runs (100 atoms): 599 to 1,114 s each on 4 vCPUs (AMD EPYC, Intel Xeon).", "r²SCAN+rVV10 relaxation in VASP, 6 runs (100 atoms): 765 to 2,165 s each on 16 vCPUs (AMD EPYC, Intel Xeon).", "r²SCAN response to a field in VASP, with no result: 91 s on 16 vCPUs (AMD EPYC).", "r²SCAN+rVV10 elastic constants in VASP, 6 runs (100 atoms): 1,168 to 1,735 s each on 16 vCPUs (AMD EPYC, Intel Xeon).", "HSE06 levels in VASP, 4 runs (100 atoms): 208 to 266 s each on 16 vCPUs (AMD EPYC, Intel Xeon).", "r²SCAN optical spectrum in VASP, 4 runs (100 atoms): 425 to 1,161 s each on 16 vCPUs (AMD EPYC, Intel Xeon).", "r²SCAN response to a field in VASP, 3 runs (100 atoms): 4,710 to 9,014 s each on 16 vCPUs (AMD EPYC, Intel Xeon).", "r²SCAN+rVV10 force constants in VASP, 2 runs (100 atoms): 560 to 1,208 s each on 16 vCPUs (AMD EPYC, Intel Xeon)."]}